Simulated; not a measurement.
{"formula": "Mg2HfO4", "space_group": "C2/m", "property": "Seebeck coefficient against doping and temperature", "of": {"carriers": "holes"}, "method": {"name": "Boltzmann equation at a constant relaxation time, on r²SCAN's bands with spin–orbit coupling", "program": "The DFT code and BoltzTraP2 26.3.1", "known_error": "In our only tests with gaps over 1 eV in r²SCAN, on three oxides and TiCoSb, whose gaps reach 2.2 eV, it fell short of all 14 measured coefficients, typically by a third."}, "notes": ["BoltzTraP2 interpolated the bands from 315 k-points that symmetry leaves distinct, and misses further points near the edges by about 1 meV.", "Each mass is that of one parabolic band with as many holes and the same conductivity or Seebeck coefficient.", "The values without an axis are for grains of all orientations side by side. In so low a symmetry the axes are the conductivity's principal ones, which are found anew at each doping and temperature.", "While one sign of carrier conducts, the coefficient depends on how the relaxation time changes with energy, and not on its length. The second set of values has scattering in proportion to the density of states, which in doped crystals missed measurements by more, nearly always falling short, and sometimes had the wrong sign.", "Doping only moves the Fermi level in the static crystal's bands, which is crude at 10²¹ per cm³. Phonon drag and polarons are left out, and whether the crystal can be so doped or so heated isn't calculated.", "The remaining notes are on the crystal's structure and ground state.", "The gap in r²SCAN is typically 20 to 30% too narrow, by our tests."], "values": {"net_doping_per_cm3": [1e+18, 1e+19, 1e+20, 1e+21], "seebeck_coefficient_microvolt_per_K": {"300 K": [556, 360, 177, 74], "600 K": [686, 489, 298, 155], "900 K": [782, 584, 389, 217]}, "seebeck_coefficient_with_scattering_by_density_of_states_microvolt_per_K": {"300 K": [490, 294, 116, 2], "600 K": [591, 393, 200, 41], "900 K": [665, 467, 271, 94]}, "seebeck_coefficient_by_axis_microvolt_per_K": {"best conducting": {"300 K": [555, 358, 176, 72], "600 K": [682, 485, 294, 151], "900 K": [775, 577, 382, 210]}, "second": {"300 K": [562, 366, 184, 82], "600 K": [698, 500, 310, 163], "900 K": [793, 596, 400, 226]}, "third": {"300 K": [551, 355, 171, 77], "600 K": [693, 496, 307, 182], "900 K": [814, 616, 423, 257]}}, "conductivity_over_relaxation_time_1e18_per_ohm_m_s": {"300 K": [0.025, 0.25, 2.4, 17], "600 K": [0.019, 0.19, 1.8, 14], "900 K": [0.014, 0.14, 1.3, 11]}, "conductivity_over_relaxation_time_by_axis_1e18_per_ohm_m_s": {"best conducting": {"300 K": [0.056, 0.55, 5.2, 36], "600 K": [0.041, 0.41, 3.9, 30], "900 K": [0.029, 0.29, 2.8, 24]}, "second": {"300 K": [0.015, 0.15, 1.5, 12], "600 K": [0.012, 0.12, 1.2, 10], "900 K": [0.0094, 0.094, 0.93, 8.3]}, "third": {"300 K": [0.0043, 0.043, 0.4, 2.5], "600 K": [0.0031, 0.031, 0.3, 2.4], "900 K": [0.0025, 0.025, 0.24, 2.2]}}, "fermi_level_below_the_valence_band_top_eV": {"300 K": [-0.1, -0.04, 0.03, 0.16], "600 K": [-0.28, -0.16, -0.03, 0.12], "900 K": [-0.49, -0.31, -0.13, 0.06]}, "conductivity_mass_in_electron_masses": {"300 K": [1.1, 1.1, 1.2, 1.7], "600 K": [1.5, 1.5, 1.6, 2.0], "900 K": [2.1, 2.1, 2.1, 2.5]}, "seebeck_mass_in_electron_masses": {"300 K": [1.6, 1.6, 1.7, 2.6], "600 K": [2.2, 2.2, 2.3, 3.2], "900 K": [3.1, 3.1, 3.2, 3.7]}, "highest_power_factor_over_relaxation_time_1e10_W_per_m_K2_s": {"300 K": 9.3, "600 K": 34, "900 K": 54}, "doping_at_that_power_factor_per_cm3": {"300 K": 1e+21, "600 K": 1e+21, "900 K": 1e+21}, "seebeck_coefficient_at_that_power_factor_microvolt_per_K": {"300 K": 74, "600 K": 155, "900 K": 217}, "with_a_coefficient_of_at_least_100_microvolt_per_K": {"highest_power_factor_over_relaxation_time_1e10_W_per_m_K2_s": {"300 K": 8.0}, "doping_at_that_power_factor_per_cm3": {"300 K": 4e+20}, "seebeck_coefficient_at_that_power_factor_microvolt_per_K": {"300 K": 101}}, "gap_of_these_bands_eV": 4.42}, "structure": {"cell": {"a": 10.979, "b": 3.302, "c": 5.133, "beta": 106.39}, "sites": [["Mg", "4i", 0.3538, 0, 0.4777], ["Hf", "2a", 0, 0, 0], ["O", "4i", 0.1628, 0, 0.3217], ["O", "4i", 0.4478, 0, 0.2057]], "relaxed_in": "r²SCAN", "starting_structure": "a calculated one from the Alexandria database"}, "ground_state": {"method": "r²SCAN", "program": "dft", "energy_above_hull_meV_per_atom": 90, "magnetic_order": "none"}, "notes_on_the_results": {"notes": ["The bands have a gap of 4.42 eV, against a gap of 4.42 eV without spin–orbit coupling.", "Within 0.3 eV of their top, the valence bands have maxima at Γ (one valley) and at a point near k = (0.7, 0.33, 0.13) (2 valleys, 0.23 eV lower). Here k is in the reciprocal axes of the conventional cell. Valleys with a barrier of under 15 meV between them count as one.", "The highest power factor is sought among the dopings of 10¹⁷ to 10²¹ per cm³ that give the coefficient the carriers' own sign, and leave the Fermi level within 0.5 eV of the gap. At 300, 600 and 900 K it is still rising at one of those limits. At 300 K its coefficient is under 100 μV/K in size, so the carriers' own conduction of heat would leave a poor thermoelectric."]}, "run_times": {"this_property": ["r²SCAN+SOC single point with band energies, 3 runs (7 atoms, 120 k-points): from 9 s (bands at 74 k-points) to 11 s (bands at 121 k-points) on 16 vCPUs (AMD EPYC), summing to 30 s.", "BoltzTraP2, band interpolation and Boltzmann transport (7 atoms, 6 bands, 315 irreducible k-points): 8 s on 4 vCPUs (AMD EPYC).", "BoltzTraP2, band interpolation and search for valleys (7 atoms, 6 bands, 315 irreducible k-points): 6 s on 4 vCPUs (AMD EPYC).", "Together these used 8.9 vCPU-minutes."]}}